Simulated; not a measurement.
{"material": "amorphous SiO₂/largely crystalline HfO₂ with an oxide layer of 75% Ti and 25% W", "family": "dipole layers between amorphous silica and largely crystalline hafnia", "design": {"dopant": "W", "codopant": "Ti", "share": 75}, "added_cations_1e14_per_cm2": {"Ti": 5.44, "W": 1.81}, "method": "Learned potentials made this structure. NEP89 quenched the two films, and PET-MAD relaxed them, and then, with every mass set to 25 u, melted the middle of the stack at 5000 K, held it at 3200 K for 4.5 ps, cooled it to 1400 K in 9 ps and then to 100 K, and relaxed it. r²SCAN at 500 eV (PAW, Γ point, dipole correction) then relaxed it for up to 12 steps, towards 0.12 eV/Å. Atoms tagged 0 stayed where the potentials put them, and those tagged 2 moved as one body. The undoped stacks' and crystalline oxides' values were calculated beforehand in the DFT code, with the same PAW files. A threshold shift is the vacuum step of a blank, which is the same stack with a layer of HfO₂, less this stack's.", "check_against_measurements": "This method missed its check: for six elements, differences between mean shifts were 0.32 V off, where 0.25 was allowed and predicting no change gives 0.44. That supports a large change's direction, and not its size. The other quantities are unchecked. Measured with Ti alone, in other stacks: about +0.25 V for 1 nm of its oxide (Maeng et al., Applied Physics Letters 96, 082905, 2010). No measured shift was compared for W.", "limits": "There is no silicon channel, gate metal or fixed charge, and the layer was put at the interface by hand. The potentials have no explicit long-range electrostatics. PET-MAD's energies favour large dipoles more than r²SCAN's do, so it probably exaggerates differences between layers. The slab's free faces can set its gap. The melt's height is fixed by an assumed volume for each oxide, which the added thickness mostly repeats.", "note": "This is one small glass. Its step scatters from glass to glass by 0.6 to 1.2 V, depending on the layer, so only the mean of many is a prediction. A state's shares are as the DFT code divides it among the atoms, and another division would give other shares.", "zero_of_the_shifts": "The blank only adds HfO₂ to HfO₂, which should shift nothing, yet its vacuum step lies 0.26 ± 0.05 V from that of the stack with no layer, for an unknown cause. So the zero of these shifts is unsure by about that much, and those from the blank were mostly more negative than the measured ones. This layer's mean shift is negative from the blank and positive from the stack with no layer, so the calculation doesn't show which way it moves a threshold.", "threshold_shift_of_all_cells_V": {"mean": -0.244, "standard_error": 0.078, "cells": 125, "mean_from_the_stack_with_no_layer": 0.011}, "r2SCAN": {"vacuum_step_hafnia_less_silica_eV": -1.482, "slab_gap_eV": 2.476, "highest_filled_state_shares": {"Si": 0.01, "O": 0.96, "Hf": 0.03, "Ti": 0.0, "W": 0.01}, "lowest_empty_state_shares": {"Si": 0.0, "O": 0.2, "Hf": 0.01, "Ti": 0.76, "W": 0.03}, "threshold_shift_V": 0.064, "largest_force_left_eV_per_angstrom": 0.089, "dopants": {"Ti": {"effective_coordination_number": 4.23, "oxygen_bond_angstrom": 1.843, "share_of_its_oxygens_on_Si": 0.3, "share_of_its_oxygens_on_Hf": 0.35}, "W": {"effective_coordination_number": 4.1, "oxygen_bond_angstrom": 1.801, "share_of_its_oxygens_on_Si": 0.22, "share_of_its_oxygens_on_Hf": 0.44}}, "Si_O_Si_bridges": 43, "oxygens_on_one_Si": 10, "O_O_bonds": 0}, "structure_from_the_learned_potentials": {"cell_angstrom": [10.5, 10.5, 29.0], "elements": "Si O O Si Si Si Si O O Si Si O Si O O O O O O Si O O Si O O O O Si O Si O Si O O O O O O Si O O O Si O Si O Si Si O Si O Si Si O O Si O O O O O O O Si O Si O O O O O O O O O Hf Hf Hf O O O Hf O Hf O Hf O Hf Hf Hf O O O Hf O O Hf Hf O O Hf Hf O O O Hf O O Hf O O Hf O O O O O Hf Hf O O Hf O O Hf O O Hf Hf O O O O O O O O O O O Hf O O O Ti Ti Ti O O Ti O Ti Ti O O O O O O W O O O O O O O O O W", "tags": "00011000001101010111011001100101111101110100111110001101111001001010101012121222221222212211211211212121112211121121212211221222211121121121112211111111111111111111111111", "positions_angstrom": [[0.76, 0.581, 5.695], [4.452, 4.374, 7.861], [8.65, 3.185, 6.584], [4.244, 3.412, 11.787], [9.88, 4.707, 10.309], [4.683, 7.5, 6.394], [5.706, 1.906, 5.787], [0.191, 9.733, 6.401], [2.17, 0.05, 5.042], [8.631, 1.666, 5.995], [6.185, 7.29, 10.398], [4.584, 7.264, 10.15], [9.533, 9.768, 7.544], [8.452, 8.194, 16.155], [4.379, 6.017, 5.781], [0.319, 3.618, 11.072], [1.183, 1.844, 6.62], [1.749, 0.213, 10.726], [8.578, 4.708, 11.32], [6.893, 1.975, 12.819], [5.341, 3.475, 5.522], [5.807, 10.351, 9.225], [7.97, 4.994, 15.33], [3.704, 10.429, 7.297], [3.813, 7.754, 7.75], [4.329, 10.217, 11.379], [10.366, 6.26, 10.269], [9.352, 4.511, 7.188], [2.787, 3.875, 5.884], [9.632, 7.178, 16.564], [4.206, 8.718, 5.404], [7.921, 5.843, 12.29], [10.427, 9.893, 8.905], [7.615, 5.32, 13.774], [3.419, 8.115, 15.627], [6.716, 0.75, 11.722], [7.197, 1.58, 5.244], [6.577, 8.734, 11.015], [3.279, 4.309, 8.975], [6.529, 6.25, 11.581], [8.646, 0.603, 7.237], [4.137, 3.825, 10.231], [1.56, 3.396, 6.831], [2.054, 3.38, 8.376], [3.275, 7.308, 9.193], [3.601, 4.713, 12.495], [10.398, 7.23, 11.576], [3.231, 0.831, 10.887], [2.133, 8.377, 9.604], [7.62, 7.162, 7.543], [9.89, 1.242, 5.001], [4.726, 0.668, 8.327], [5.89, 10.177, 10.861], [9.725, 1.692, 16.882], [8.622, 8.436, 7.54], [0.981, 9.449, 10.054], [7.066, 6.922, 9.068], [3.738, 1.33, 9.422], [5.74, 3.068, 12.306], [9.582, 4.357, 8.784], [0.354, 4.46, 6.552], [0.052, 8.774, 11.182], [4.675, 0.869, 5.067], [4.265, 4.461, 6.236], [8.239, 3.438, 15.518], [3.661, 10.243, 5.672], [2.66, 5.805, 9.214], [8.454, 5.859, 6.959], [6.68, 1.646, 14.38], [5.608, 1.663, 7.404], [8.454, 2.46, 12.682], [6.298, 7.531, 6.656], [2.145, 4.905, 20.17], [6.448, 1.546, 23.996], [5.755, 8.548, 17.019], [5.01, 1.545, 22.47], [5.746, 1.695, 18.442], [10.266, 5.041, 22.466], [6.122, 10.294, 22.184], [8.893, 5.039, 23.934], [3.596, 6.801, 21.991], [10.26, 1.545, 22.468], [9.521, 3.784, 18.303], [5.008, 8.546, 22.476], [3.594, 10.298, 21.988], [7.595, 10.294, 23.568], [8.854, 3.285, 21.983], [3.227, 6.613, 19.908], [7.598, 6.793, 23.569], [7.599, 3.29, 23.566], [9.905, 10.078, 18.36], [4.693, 1.62, 20.328], [3.637, 8.55, 23.948], [0.629, 4.818, 18.669], [7.374, 5.005, 20.122], [8.848, 6.795, 21.984], [3.319, 10.201, 19.88], [8.733, 10.424, 19.921], [1.196, 8.546, 23.996], [9.94, 5.238, 20.35], [2.345, 6.795, 23.573], [8.42, 3.28, 19.784], [6.131, 3.293, 22.175], [9.968, 1.606, 20.17], [9.322, 5.8, 15.791], [3.142, 3.101, 19.919], [0.882, 3.293, 22.175], [6.454, 5.041, 23.996], [0.716, 1.267, 18.231], [6.02, 8.371, 14.381], [7.451, 8.849, 19.83], [2.347, 3.293, 23.57], [6.724, 6.843, 18.672], [9.585, 6.906, 18.215], [0.874, 6.795, 22.182], [2.205, 8.455, 20.18], [0.872, 10.296, 22.182], [8.417, 6.752, 19.926], [2.343, 10.296, 23.572], [8.889, 8.545, 23.939], [3.632, 0.182, 14.281], [2.48, 6.613, 16.552], [3.638, 1.546, 23.945], [3.604, 3.292, 21.987], [5.794, 5.017, 18.608], [6.123, 6.796, 22.185], [1.202, 5.042, 23.996], [10.259, 8.546, 22.468], [5.014, 5.042, 22.472], [4.604, 1.484, 16.619], [4.433, 3.351, 18.41], [9.948, 8.478, 20.368], [8.845, 10.296, 21.982], [4.738, 5.16, 20.333], [2.155, 1.313, 20.016], [6.449, 8.544, 23.999], [1.607, 3.095, 18.482], [1.247, 4.873, 16.598], [1.196, 1.548, 23.997], [7.39, 1.398, 19.757], [0.706, 8.52, 18.754], [0.653, 7.771, 16.474], [3.642, 5.044, 23.941], [8.888, 1.54, 23.941], [10.125, 3.206, 12.768], [4.276, 8.869, 14.274], [6.726, 7.665, 15.893], [6.739, 5.725, 16.172], [1.956, 10.044, 18.27], [5.923, 8.584, 18.869], [4.968, 10.245, 18.694], [1.284, 4.122, 14.858], [2.83, 6.275, 12.948], [3.284, 2.084, 11.912], [0.043, 4.757, 13.689], [4.046, 6.233, 17.953], [9.005, 7.056, 12.384], [1.244, 6.786, 12.344], [0.754, 2.494, 13.994], [8.226, 1.502, 15.798], [3.114, 3.201, 14.865], [1.665, 6.7, 18.488], [4.717, 8.26, 20.244], [1.831, 1.248, 16.386], [3.77, 7.801, 12.922], [6.922, 3.38, 18.273], [8.91, 0.304, 14.802], [7.128, 0.807, 17.054], [2.44, 5.764, 14.66], [3.294, 1.529, 15.467]]}, "structure_after_r2SCAN": {"cell_angstrom": [10.5, 10.5, 29.0], "elements": "Si O O Si Si Si Si O O Si Si O Si O O O O O O Si O O Si O O O O Si O Si O Si O O O O O O Si O O O Si O Si O Si Si O Si O Si Si O O Si O O O O O O O Si O Si O O O O O O O O O Hf Hf Hf O O O Hf O Hf O Hf O Hf Hf Hf O O O Hf O O Hf Hf O O Hf Hf O O O Hf O O Hf O O Hf O O O O O Hf Hf O O Hf O O Hf O O Hf Hf O O O O O O O O O O O Hf O O O Ti Ti Ti O O Ti O Ti Ti O O O O O O W O O O O O O O O O W", "tags": "00011000001101010111011001100101111101110100111110001101111001001010101012121222221222212211211211212121112211121121212211221222211121121121112211111111111111111111111111", "positions_angstrom": [[0.76, 0.581, 5.695], [4.452, 4.374, 7.861], [8.65, 3.185, 6.584], [4.044, 3.38, 11.813], [9.835, 4.573, 10.344], [4.683, 7.5, 6.394], [5.706, 1.906, 5.787], [0.191, 9.733, 6.401], [2.17, 0.05, 5.042], [8.631, 1.666, 5.995], [6.129, 7.247, 10.373], [4.536, 7.25, 10.123], [9.533, 9.768, 7.544], [7.894, 7.965, 16.317], [4.379, 6.017, 5.781], [0.168, 3.406, 11.112], [1.183, 1.844, 6.62], [1.657, 0.152, 10.714], [8.478, 4.572, 11.275], [6.607, 1.906, 12.824], [5.341, 3.475, 5.522], [5.758, 10.291, 9.217], [7.476, 4.799, 15.254], [3.704, 10.429, 7.297], [3.813, 7.754, 7.75], [4.199, 10.112, 11.337], [10.429, 6.083, 10.445], [9.352, 4.511, 7.188], [2.787, 3.875, 5.884], [9.04, 6.9, 16.676], [4.206, 8.718, 5.404], [7.775, 5.688, 12.234], [10.36, 9.839, 8.942], [7.403, 5.076, 13.66], [2.857, 7.739, 15.517], [6.529, 0.724, 11.692], [7.197, 1.58, 5.244], [6.504, 8.676, 11.038], [3.256, 4.328, 8.959], [6.416, 6.137, 11.502], [8.646, 0.603, 7.237], [4.011, 3.876, 10.284], [1.56, 3.396, 6.831], [2.054, 3.38, 8.376], [3.236, 7.3, 9.17], [3.311, 4.581, 12.621], [10.294, 7.111, 11.695], [3.142, 0.767, 10.853], [2.074, 8.34, 9.579], [7.62, 7.162, 7.543], [9.89, 1.242, 5.001], [4.726, 0.668, 8.327], [5.771, 10.093, 10.852], [9.06, 1.43, 16.992], [8.622, 8.436, 7.54], [0.909, 9.359, 10.077], [7.055, 6.921, 9.061], [3.721, 1.314, 9.427], [5.554, 3.07, 12.298], [9.582, 4.357, 8.784], [0.354, 4.46, 6.552], [0.028, 8.629, 11.222], [4.675, 0.869, 5.067], [4.265, 4.461, 6.236], [7.624, 3.256, 15.608], [3.661, 10.243, 5.672], [2.608, 5.81, 9.137], [8.454, 5.859, 6.959], [6.22, 1.514, 14.334], [5.608, 1.663, 7.404], [8.184, 2.347, 12.799], [6.298, 7.531, 6.656], [1.365, 4.528, 20.273], [5.603, 1.158, 24.15], [5.107, 8.177, 17.125], [4.165, 1.157, 22.624], [4.993, 1.305, 18.524], [9.421, 4.652, 22.62], [5.277, 9.906, 22.337], [8.048, 4.651, 24.088], [2.752, 6.412, 22.145], [9.415, 1.157, 22.621], [8.722, 3.51, 18.451], [4.163, 8.158, 22.63], [2.75, 9.91, 22.142], [6.75, 9.906, 23.722], [8.01, 2.897, 22.137], [2.444, 6.26, 20.075], [6.753, 6.405, 23.722], [6.754, 2.902, 23.72], [9.235, 9.761, 18.541], [3.879, 1.21, 20.455], [2.792, 8.162, 24.102], [-0.122, 4.484, 18.767], [6.602, 4.615, 20.326], [8.003, 6.407, 22.138], [2.601, 9.827, 20.004], [7.985, 10.046, 20.071], [0.351, 8.157, 24.149], [9.184, 4.892, 20.489], [1.5, 6.407, 23.727], [7.661, 2.882, 19.918], [5.286, 2.905, 22.329], [9.126, 1.252, 20.396], [8.808, 5.561, 15.834], [2.336, 2.707, 20.045], [0.037, 2.905, 22.329], [5.609, 4.653, 24.15], [0.055, 0.859, 18.241], [5.524, 8.412, 14.474], [6.692, 8.46, 19.899], [1.502, 2.905, 23.723], [6.042, 6.399, 18.759], [8.924, 6.552, 18.314], [0.03, 6.407, 22.336], [1.421, 8.11, 20.382], [0.028, 9.908, 22.336], [7.697, 6.352, 20.044], [1.498, 9.908, 23.726], [8.044, 8.157, 24.092], [2.959, -0.09, 14.238], [1.879, 6.355, 16.688], [2.793, 1.157, 24.098], [2.759, 2.903, 22.141], [5.034, 4.63, 18.872], [5.278, 6.408, 22.339], [0.357, 4.654, 24.149], [9.414, 8.158, 22.622], [4.17, 4.654, 22.625], [3.877, 0.973, 16.703], [3.65, 2.95, 18.546], [9.15, 8.086, 20.508], [8.0, 9.908, 22.135], [3.918, 4.758, 20.513], [1.362, 0.903, 20.081], [5.604, 8.156, 24.152], [0.802, 2.724, 18.597], [0.672, 4.597, 16.733], [0.351, 1.16, 24.151], [6.619, 0.97, 19.803], [-0.005, 8.163, 18.934], [0.063, 7.485, 16.618], [2.797, 4.656, 24.094], [8.044, 1.152, 24.095], [9.883, 2.991, 12.776], [3.759, 8.661, 14.28], [6.178, 7.514, 15.914], [6.202, 5.631, 15.883], [1.312, 9.606, 18.345], [5.168, 8.136, 18.967], [4.28, 9.84, 18.837], [0.88, 3.846, 15.008], [2.559, 6.094, 13.251], [3.152, 2.01, 11.892], [-0.261, 4.509, 13.766], [3.377, 5.962, 18.134], [8.826, 6.93, 12.361], [0.972, 6.686, 12.717], [0.431, 2.222, 14.042], [7.581, 1.286, 15.855], [2.667, 2.884, 15.072], [0.972, 6.368, 18.625], [3.939, 7.874, 20.384], [1.129, 0.888, 16.427], [3.526, 7.565, 12.882], [6.139, 3.017, 18.449], [8.26, 0.026, 14.934], [6.408, 0.608, 17.046], [2.098, 5.361, 14.906], [2.615, 1.162, 15.518]]}, "run_times": ["melt and quench of 2 cells with the learned potential PET-MAD, 64 runs (170 atoms): 3,708 to 6,446 s each on 4 vCPUs (AMD EPYC).", "r²SCAN relaxation, 128 runs (170 atoms): 111 to 1,023 s each on 16 vCPUs (AMD EPYC, Intel Xeon).", "HSE06 single point, 4 runs (170 atoms): 633 to 946 s each on 16 vCPUs (AMD EPYC, Intel Xeon)."]}